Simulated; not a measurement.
{"formula": "Tl2SrPuCl8", "space_group": "P-1", "property": "electric field gradients and quadrupole couplings", "method": {"name": "r²SCAN+U (U = 1 eV on Pu)", "program": "dft", "known_error": "In our tests on 74 crystals, none a known magnet or with a U, 83 quadrupole couplings lay typically 10% from the measured ones, but small ones can be far off, and in four salts with nearly degenerate d orbitals Fe's Mössbauer splittings were mostly 1.6 to 3 times too large."}, "notes": ["The gradients are for atoms at rest. Vzz is the tensor's principal value of largest size. A coupling is the size of eQVzz/h, for the isotope's tabulated quadrupole moment Q (Stone, IAEA, INDC(NDS)-0833, 2021). A site's number counts its element's sites in the structure's order.", "Spin–orbit coupling is left out, which can move the gradients at and beside Tl and Pu. In our tests it moved some heavy elements' by next to nothing, and Bi's in Bi₂Se₃ by over half.", "We haven't compared a gradient at Tl with measurement, so the known error doesn't cover it.", "The gradients are those of the magnetic state, whose order, uneven filling of the orbitals or slight distortion can give a site a gradient or an asymmetry that the structure's symmetry forbids. Where it makes a site's atoms differ, the largest is given. An NQR line leaves out the hyperfine field of that order, which would split it.", "The remaining notes are on the crystal's structure and ground state.", "r²SCAN+U can choose the wrong magnetic order, or give one to a crystal that really has none."], "caution": "Some of these results are doubtful; see the notes after them.", "structure": {"cell": {"a": 6.463, "b": 7.333, "c": 8.788, "alpha": 90.75, "beta": 90.38, "gamma": 93.9}, "sites": [["Tl", "2i", 0.4876, 0.4901, 0.7513], ["Sr", "1a", 0, 0, 0], ["Pu", "1b", 0, 0, 0.5], ["Cl", "2i", 0.1204, 0.7899, 0.2737], ["Cl", "2i", 0.13, 0.7974, 0.7241], ["Cl", "2i", 0.3449, 0.1913, 0.4847], ["Cl", "2i", 0.3621, 0.2424, 0.0058]], "relaxed_in": "r²SCAN+U (U = 1 eV on Pu)", "starting_structure": "a calculated one from the Alexandria database"}, "values": {"sites": {"Tl": {"Vzz_1e21_V_per_m2": 14.5, "asymmetry": 0.12}, "Sr": {"Vzz_1e21_V_per_m2": 6.64, "asymmetry": 0.96, "isotope": "87Sr", "quadrupole_coupling_size_MHz": 49.0, "highest_NQR_line_MHz": 7.52}, "Pu": {"Vzz_1e21_V_per_m2": null}, "Cl1": {"Vzz_1e21_V_per_m2": 5.54, "asymmetry": 0.87, "Vzz_axis": "towards a neighbouring Pu", "isotope": "35Cl", "quadrupole_coupling_size_MHz": 10.9, "highest_NQR_line_MHz": 6.12}, "Cl2": {"Vzz_1e21_V_per_m2": 5.98, "asymmetry": 0.91, "Vzz_axis": "towards a neighbouring Pu", "isotope": "35Cl", "quadrupole_coupling_size_MHz": 11.8, "highest_NQR_line_MHz": 6.67}, "Cl3": {"Vzz_1e21_V_per_m2": 6.31, "asymmetry": 0.39, "Vzz_axis": "at 13° to its shortest bond (to Pu)", "isotope": "35Cl", "quadrupole_coupling_size_MHz": 12.5, "highest_NQR_line_MHz": 6.39}, "Cl4": {"Vzz_1e21_V_per_m2": -3.05, "asymmetry": 0.88, "Vzz_axis": "at 75° to its shortest bond (to Sr)", "isotope": "35Cl", "quadrupole_coupling_size_MHz": 6.03, "highest_NQR_line_MHz": 3.38}}}, "ground_state": {"method": "r²SCAN+U", "program": "dft", "energy_above_hull_meV_per_atom": 68, "magnetic_order": "ferromagnetic", "kind_of_order_is_decided_in_this_method": false}, "notes_on_the_results": {"notes": ["In 10²¹ V/m², Vzz comes out as −30.4 (asymmetry 0.81) at Pu. That isn't given as a value, since the f shell may be partly filled, and this calculation can't be relied on for which of its orbitals are filled.", "By Löwdin's projections, Cl1's p orbital along the axis of Vzz holds 1.73 electrons, and the two across it 1.83 each on average; Cl2's p orbital along the axis of Vzz holds 1.72 electrons, and the two across it 1.83 each on average; Cl3's p orbital along the axis of Vzz holds 1.69 electrons, and the two across it 1.81 each on average. These counts move charge from anions to cations, so they compare only between sites with like neighbours, and to about 0.03 electron. In our tests an imbalance of under 0.2 electron followed the gradient poorly.", "Where the asymmetry is near 1, Vzz's sign and axis say little.", "The remaining notes are on the crystal's structure and ground state.", "The crystal's relaxation began in space group P2/m with 12 atoms in the primitive cell, and didn't keep that symmetry.", "The ground state's moments on plutonium are the spins alone, without the orbital moments that spin–orbit coupling brings. The real moments on plutonium, and their order, may be quite different, or they may vanish.", "The magnetic order is undecided, since the lowest states are too close to rank with confidence.", "The electrons with a U may settle in several states, and this is the lowest that a search found in this cell. An order of f orbitals can distort a crystal far more here than it really does."]}, "run_times": {"this_property": ["r²SCAN+U single point with electric field gradients (12 atoms, 96 k-points, spin-polarised): 78 s on 16 vCPUs (Intel Xeon).", "r²SCAN+U single point (12 atoms, 96 k-points, spin-polarised): 89 s on 16 vCPUs (Intel Xeon).", "Together these used 45 vCPU-minutes."]}}